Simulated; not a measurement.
{"formula": "ScTiAu4", "space_group": "P4/mmm", "property": "magnetic ground state among collinear orders", "method": {"name": "r²SCAN", "program": "dft", "known_error": "On metals with no moment on V to Ni or in an f shell in our tests, it told rightly whether a magnet has a net moment or is an antiferromagnet in 4 of 7, gave moments to 7 of 18 that have no magnetic order, and made weak magnets' moments several times too large. Its competing phases and elements may have used any of our builds. Put on one zero, their energies agreed within 0.13 meV per atom in nine of ten, but about one magnetic run in fifty ended in another state."}, "notes": ["The moments are spins alone, and a site's is that within a sphere whose radius is about 0.4 of its atom's shortest bond.", "The values with spin–orbit coupling rest on a further run, with no atom moved and the spins started along c. All the others leave it out.", "r²SCAN can give a metal moments that are too large, or that the real one lacks, and can choose the wrong order."], "caution": "Some of these results are doubtful; see the notes after them.", "structure": {"cell": {"a": 3.484, "c": 8.674}, "sites": [["Sc", "1a", 0, 0, 0], ["Ti", "1d", 0.5, 0.5, 0.5], ["Au", "2g", 0, 0, 0.3393], ["Au", "2h", 0.5, 0.5, 0.1678]], "relaxed_in": "r²SCAN", "starting_structure": "a calculated one from the Alexandria database"}, "values": {"magnetic_order": "antiferromagnetic", "kind_of_order_is_decided_in_this_method": false, "net_moment_μB_per_formula_unit": 0.0, "site_moments_μB": {"Ti": [0.52, -0.52]}, "with_spin_orbit": {"sizes_of_spin_moments_μB": {"Ti": 0.45}}, "without_it_on_the_same_k_points": {"sizes_of_spin_moments_μB": {"Ti": 0.5}}, "list_of_orders": [{"order": "parallel spins", "energy_meV_per_magnetic_atom": 0}, {"order": "the ground state's order (spins opposed in none of the Ti–Ti pairs at 3.48 Å, none at 4.93 Å and all at 8.67 Å)", "energy_meV_per_magnetic_atom": 0.4}, {"order": "spins opposed in 1/4 of the Ti–Ti pairs at 3.48 Å, half at 4.93 Å and none at 8.67 Å", "energy_meV_per_magnetic_atom": 14.8}, {"order": "spins opposed in half of the Ti–Ti pairs at 3.48 Å, all at 4.93 Å and all at 8.67 Å", "energy_meV_per_magnetic_atom": 20}]}, "ground_state": {"method": "r²SCAN", "program": "dft", "energy_above_hull_meV_per_atom": 6}, "notes_on_the_results": {"notes": ["By their coarse meshes of k-points, the list's energies can be several meV off.", "The magnetic order is undecided, since the lowest states are too close to rank with confidence. One of them has a net moment of 0.6 μB per formula unit, and the values are for another. Spins are parallel out to 7.79 Å, and opposed in all of the Ti–Ti pairs at 8.67 Å and in all at 9.35 Å. The spins form alternating (001) layers, 8.7 Å apart.", "This is the lowest state found from nine collinear starts. The list's distances and energies, per Ti, are from rougher runs with fewer k-points, on the structure relaxed from parallel spins. With the full k-points, and relaxed only where that promised a gain, this state lies 3.2 meV per Ti below parallel spins. Relaxing this order promised next to no gain, so its structure is the one to which the parallel start relaxed. The list leaves out further states, from +21 up."]}}